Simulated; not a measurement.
{"property": "how strain changes a hop's barrier", "host": "bcc Ta", "formula": "Ta", "defect": "In on a site of Ta paired with a vacancy of Ta", "symbol": "In_Ta–v_Ta", "method": "Plane-wave PAW DFT, in a supercell of 128 sites with 4×4×4 k-points, Methfessel–Paxton smearing of 0.2 eV and the defect's own symmetry, at 0 K and without vibrations, dispersion or spin–orbit coupling. The starts are the lowest form and the highest saddle of the lowest path for long-range travel that a search with elastic bands had found in r²SCAN, without strain and with an older build. That path keeps the vacancy within 4.7 Å of the guest. PBEsol relaxed the atoms to 0.005 eV/Å without strain, and to 0.01 at each strain of the series. The saddle, to twice those forces, came from a minimum-mode search on 2×2×2 k-points that tested its curvature and order once but not its ends, and was mostly followed by relaxations across that mode and our own Newton steps along it. r²SCAN and RPBE each moved the atoms again, without strain. Each method has its own lattice and elastic constants, and its cutoff's middle is 390 eV in PBEsol, 450 eV in r²SCAN and 390 eV in RPBE. Each relaxed cell was searched for lower electronic states of that symmetry. A strained one starts from the unstrained structure and magnetic order, so another form may come lower under strain. Dipoles come from the stress less the perfect supercell's, averaged over the defect's own symmetry.", "known_error": "This kind missed its check against measurements. The main methods missed five measured migration volumes, all small and four of them in metals, by 93% of their mean size on average, and one in its sign. PBEsol came within 15% on average of ten activation volumes of diffusion in Cu, Ag, Au and Al, but those are mostly the vacancy's formation. Five interstitials' anisotropies at rest in bcc metals came within 4% on average, though four were measured only as one range. No compound or saddle's anisotropy was checked. The k-mesh suits the barrier and the migration volume, in which its error mostly cancels, but is coarse for each state's own relaxation volume and dipole. ", "definitions": "Strain and stress are positive in tension. The conventional cell's a lies along x and its b in the plane of x and y, and tensors are listed as xx, yy, zz, yz, xz and xy. The elastic dipole is minus the formation energy's slope in the strain, with the atoms' chemical potentials fixed. The relaxation volume is that energy's slope in the pressure, where 1 Å³ is 6.24 meV/GPa. It's the crystal's change of volume at a fixed number of sites. An atom's listed neighbours are only its nearest, and may leave out bonds that are over about a tenth longer. So these volumes and the series leave out the new site that a vacancy's atom may take elsewhere, which its formation volume and enthalpy would include. The barrier is the saddle's energy over the lowest form's, which needn't lie beside it, and leaves out the defect's formation. The migration dipole is the saddle's less the mean over the lowest form's orientations, and a positive migration volume means that pressure raises the barrier. Under biaxial strain the crystal is a film on the named plane with a free face, and under uniaxial stress a bar along the named direction with free sides, both by linear elasticity. Slopes are for the printed orientation under each equivalent plane or direction. The series takes at each sign the one that lowers the energy most, as if the defect could turn, and does so for the form and the saddle separately, so it gives the easiest copy of this hop, which needn't be enough for long-range travel. The barrier's slopes hold only while a strain splits the lowest form's orientations by less than kT.", "notes": ["Another form lay within 0.15 eV of the lowest, and could fall below it under strain.", "At some strains the program doubted the state or energy of the saddle (unfinished search for lower states)."], "host_crystal": {"space_group": "Im-3m", "a_b_c_Å": {"PBEsol": [3.281, 3.281, 3.281], "r²SCAN": [3.304, 3.304, 3.304], "RPBE": [3.339, 3.339, 3.339]}, "volume_per_atom_Å3": {"PBEsol": 17.65, "r²SCAN": 18.04, "RPBE": 18.61}, "bulk_modulus_GPa": {"PBEsol": 206, "r²SCAN": 201, "RPBE": 186}, "elastic_constants_in_PBEsol_GPa": {"C11": 286, "C12": 166, "C44": 77}}, "lowest_form": {"structure_in_PBEsol": {"point_group_within_0.04_Å": "3m", "in_words": "One In has 10 Ta at 2.91 to 3.15 Å, and lies on a site of Ta, which in the perfect crystal has 8 neighbours at a mean 2.84 Å. A site of Ta, which in the perfect crystal has 8 neighbours at a mean 2.84 Å, is empty, with 7 Ta at 2.65 to 2.74 Å and 1 In at 2.71 Å from its middle.", "nearest_atoms_Å": ["In -0.78 -0.78 0.78", "Ta 2.31 2.31 -2.31", "Ta 2.37 -0.78 0.78", "Ta -0.78 2.37 0.78", "Ta -0.78 -0.78 -2.37", "Ta 2.36 -0.81 -2.36", "Ta 2.36 2.36 0.81", "Ta -0.81 2.36 -2.36", "Ta -2.61 0.82 -0.82", "Ta 0.82 0.82 2.61", "Ta 0.82 -2.61 -0.82", "Ta -2.52 -2.52 -0.82", "Ta 0.82 -2.52 2.52", "Ta -2.52 0.82 2.52", "Ta -2.53 -2.53 2.53"]}, "Bader_charges_and_volumes_in_PBEsol": "In -0.50 e and 20.9 Å³", "elastic_dipole_eV": {"PBEsol": [-6.6, -6.6, -6.6, 0.7, 0.7, -0.7], "r²SCAN": [-6.7, -6.7, -6.7, 0.4, 0.4, -0.4], "RPBE": [-5.6, -5.6, -5.6, 0.5, 0.5, -0.5]}, "relaxation_volume_Å3": {"PBEsol": -5.1, "r²SCAN": -5.3, "RPBE": -4.8}}, "saddle": {"structure_in_PBEsol": {"point_group_within_0.04_Å": "m", "in_words": "One In has 8 Ta at 2.87 to 2.97 Å and 3 Ta at 3.19 to 3.21 Å, and lies on a site of Ta, which in the perfect crystal has 8 neighbours at a mean 2.84 Å. One Ta lies between the sites, with 5 Ta at 2.73 to 2.83 Å and 1 In at 2.87 Å. A site of Ta, which in the perfect crystal has 8 neighbours at a mean 2.84 Å, is empty, with 4 Ta at 2.68 to 2.73 Å, 1 In at 2.89 Å and 2 Ta at 2.89 Å from its middle. A site of Ta, which in the perfect crystal has 8 neighbours at a mean 2.84 Å, is empty, with 7 Ta at 2.70 to 2.92 Å from its middle.", "nearest_atoms_Å": ["In -0.63 -0.63 1.92", "Ta 0.26 0.26 -0.66", "Ta 2.54 2.54 -1.38", "Ta -2.21 -2.21 0.06", "Ta 2.58 2.58 1.77", "Ta -2.18 0.95 -3.02", "Ta 0.95 -2.18 -3.02", "Ta 2.57 -0.59 1.76", "Ta -0.59 2.57 1.76", "Ta 2.71 -0.64 -1.47", "Ta -0.64 2.71 -1.47", "Ta -2.21 -2.21 -3.02", "Ta 1.02 1.02 -3.20", "Ta -2.35 1.01 0.13", "Ta 1.01 -2.35 0.13", "Ta 1.04 1.04 3.56", "Ta -2.33 1.08 3.51", "Ta 1.08 -2.33 3.51", "Ta -2.34 -2.34 3.53", "Ta -0.64 -0.64 5.11"]}, "Bader_charges_and_volumes_in_PBEsol": "In -0.60 e and 19.8 Å³; Ta +0.04 e and 20.8 Å³", "elastic_dipole_eV": {"PBEsol": [-6.7, -6.7, -5.3, -1.9, -1.9, -2.6], "r²SCAN": [-6.8, -6.8, -5.7, -1.8, -1.8, -2.2], "RPBE": [-5.5, -5.5, -4.5, -1.7, -1.7, -2.2]}, "relaxation_volume_Å3": {"PBEsol": -4.8, "r²SCAN": -5.1, "RPBE": -4.4}}, "hop": {"largest_moves_between_its_ends": "Ta by (1.5, 1.5, 1.4) Å", "barrier_eV": {"PBEsol": 0.95, "r²SCAN": 0.97, "RPBE": 0.91}, "migration_dipole_eV": {"PBEsol": [-0.1, -0.1, 1.3, -1.9, -1.9, -2.6], "r²SCAN": [-0.1, -0.1, 1.0, -1.8, -1.8, -2.2], "RPBE": [0.1, 0.1, 1.1, -1.7, -1.7, -2.2]}, "migration_volume_Å3": {"PBEsol": 0.3, "r²SCAN": 0.2, "RPBE": 0.4}, "slopes_of_the_barrier": {"meV_per_%_of_biaxial_strain": {"(1 1 0)": {"PBEsol": -65, "r²SCAN": -55, "RPBE": -55}, "(1 -1 0)": {"PBEsol": 39, "r²SCAN": 36, "RPBE": 33}, "(1 0 -1), (0 1 -1)": {"PBEsol": 41, "r²SCAN": 37, "RPBE": 34}, "(1 0 1), (0 1 1)": {"PBEsol": -37, "r²SCAN": -35, "RPBE": -35}}, "meV_per_%_of_strain_under_uniaxial_stress": {"[1 0 0], [0 1 0]": {"PBEsol": 6, "r²SCAN": 4, "RPBE": 4}, "[0 0 1]": {"PBEsol": -14, "r²SCAN": -10, "RPBE": -10}}}, "classical_rates_with_an_assumed_prefactor_of_1e13_per_s": {"at_400_°C": {"log10_of_hops_per_s": {"PBEsol": 5.9, "r²SCAN": 5.7, "RPBE": 6.2}, "factor_at_1_GPa_of_pressure": {"PBEsol": 0.97, "r²SCAN": 0.98, "RPBE": 0.96}, "range_of_the_methods_in_decades": 0.5}}}, "agreement_of_the_methods": "Each of the defect's volumes and slopes has 3 methods. Of the 7 that aren't close to zero, they agree on every sign, and their range is a median 15% of the largest size.", "series_in_PBEsol": {"hydrostatic_pressure": {"volume_change_%": [-1.5, 0.0, 1.5], "pressure_GPa": [3.18, 0.0, -3.0], "lowest_form": {"mean_distance_from_In_to_its_10_nearest_Ta_Å": [2.982, 3.004, 3.027], "mean_distance_from_an_empty_site_of_Ta_to_its_neighbours_Å": [2.697, 2.719, 2.744]}, "saddle": {"mean_distance_from_In_to_its_11_nearest_Ta_Å": [2.971, 2.991, 3.011], "mean_distance_from_an_empty_site_of_Ta_to_its_neighbours_less_any_that_has_left_its_site_Å": [2.769, 2.788, 2.808]}, "barrier_eV": [0.954, 0.95, 0.945]}, "biaxial_strain_on_(1 1 0)_unless_another_is_named": {"strain_%": [-2.0, -1.0, 0.0, 1.0, 2.0], "stress_GPa": [-6.45, -3.11, 0.0, 2.81, 5.25], "volume_change_per_unit_strain": 0.96, "lowest_form": {"plane": ["(1 -1 0)", "(1 -1 0)", null, "(1 1 0)", "(1 1 0)"], "mean_distance_from_In_to_its_10_nearest_Ta_Å": [2.976, 2.991, 3.004, 3.019, 3.033], "mean_distance_from_an_empty_site_of_Ta_to_its_neighbours_Å": [2.692, 2.707, 2.719, 2.736, 2.751]}, "saddle": {"plane": ["(1 0 -1)", "(1 0 -1)", null, "(1 1 0)", "(1 1 0)"], "mean_distance_from_In_to_its_11_nearest_Ta_Å": [2.965, 2.979, 2.991, 3.005, 3.019], "mean_distance_from_an_empty_site_of_Ta_to_its_neighbours_less_any_that_has_left_its_site_Å": [2.772, 2.78, 2.788, 2.804, 2.82]}, "barrier_eV": [0.876, 0.917, 0.95, 0.889, 0.82]}, "uniaxial_stress_along_[1 0 0]_unless_another_is_named": {"strain_%": [-1.0, 0.0, 1.0], "stress_GPa": [-1.66, 0.0, 1.61], "volume_change_per_unit_strain": 0.26, "lowest_form": {"mean_distance_from_In_to_its_10_nearest_Ta_Å": [3.0, 3.004, 3.007], "mean_distance_from_an_empty_site_of_Ta_to_its_neighbours_Å": [2.715, 2.719, 2.723]}, "saddle": {"direction": ["[1 0 0]", null, "[0 0 1]"], "mean_distance_from_In_to_its_11_nearest_Ta_Å": [2.987, 2.991, 2.995], "mean_distance_from_an_empty_site_of_Ta_to_its_neighbours_less_any_that_has_left_its_site_Å": [2.784, 2.788, 2.791]}, "barrier_eV": [0.941, 0.95, 0.934]}}, "run_times": ["PBEsol relaxation and search for lower states of the perfect supercell, in the DFT code (128 atoms): 106 s on 32 vCPUs (AMD EPYC).", "PBEsol relaxation and search for lower states, in the DFT code (127 atoms): 998 s on 32 vCPUs (AMD EPYC).", "PBEsol relaxations and searches for lower states under strain of the perfect supercell, in the DFT code, 6 runs (128 atoms): 295 to 2,877 s each on 32 vCPUs (AMD EPYC, Intel Xeon).", "PBEsol relaxations and searches for lower states under strain, in the DFT code, 3 runs (127 atoms): 2,196 to 5,340 s each on 32 vCPUs (AMD EPYC, Intel Xeon).", "PBEsol relaxations and searches for lower states under strain, in the DFT code, in which at least one calculation stopped for want of memory, 2 runs (127 atoms): 831 to 1,078 s each on 32 vCPUs (AMD EPYC).", "PBEsol saddle search, in the DFT code (127 atoms): 3,024 s on 32 vCPUs (Intel Xeon).", "PBEsol saddle search and search for lower states, in the DFT code, in which at least one calculation stopped for want of memory (127 atoms): 875 s on 32 vCPUs (AMD EPYC).", "PBEsol saddle search and search for lower states, in the DFT code (127 atoms): 2,796 s on 32 vCPUs (Intel Xeon).", "PBEsol saddle searches and searches for lower states under strain, in the DFT code, in which at least one calculation stopped for want of memory, 5 runs (127 atoms): 466 to 10,828 s each on 32 vCPUs (AMD EPYC, Intel Xeon).", "PBEsol saddle searches and searches for lower states under strain, in the DFT code (127 atoms): 3,873 s on 32 vCPUs (Intel Xeon).", "r²SCAN relaxation and search for lower states of the perfect supercell, in the DFT code (128 atoms): 153 s on 32 vCPUs (AMD EPYC).", "r²SCAN relaxation and search for lower states, in the DFT code (127 atoms): 1,639 s on 32 vCPUs (AMD EPYC).", "r²SCAN saddle search and search for lower states, in the DFT code, in which at least one calculation stopped for want of memory (127 atoms): 1,259 s on 32 vCPUs (AMD EPYC 9755).", "r²SCAN saddle search and search for lower states, in the DFT code (127 atoms): 7,175 s on 32 vCPUs (Intel Xeon).", "RPBE relaxation and search for lower states of the perfect supercell, in the DFT code (128 atoms): 99 s on 32 vCPUs (AMD EPYC).", "RPBE relaxation and search for lower states, in the DFT code (127 atoms): 1,488 s on 32 vCPUs (AMD EPYC 9755).", "RPBE saddle search and search for lower states, in the DFT code, in which at least one calculation stopped for want of memory (127 atoms): 1,704 s on 32 vCPUs (Intel Xeon).", "RPBE saddle search and search for lower states, in the DFT code (127 atoms): 2,089 s on 32 vCPUs (AMD EPYC)."]}